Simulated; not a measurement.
{"material": "Fd-3m ZrMo₂(111) on P6₃/mmc Ta₄AlC₃(0001)", "family": "joints between two conductors", "design": {"substrate": "Ta4AlC3", "film": "ZrMo2", "fit": 1}, "method": "One abrupt interface between two stoichiometric slabs in vacuum, at 0 K, with the film strained to the substrate. Indices are on the axes of each space group's standard setting. Each crystal was relaxed beforehand in r²SCAN+rVV10 in VASP. The learned potential PET-MAD ranked its faces and endings, and with D3 chose the arrangement, and but for magnetic metals and some other magnets set the film's thinning and inner displacements and each slab's far face, which DFT holds as they are. r²SCAN+rVV10 in our DFT code (PAW, 480 eV, dipole correction) relaxed up to 6 Å on each side of the interface, and the same atoms of each slab alone, for up to three pairs of endings. The values are those of the pair with the highest work of separation less the cost of its two cuts, which is the potential's less what the bare slabs gain in DFT.", "check_against_measurements": {"summary": "The works were compared with published values for 30 pairs. The 6 pairs of solid elements, whose values rest on estimated surface energies, were 0.27 J/m² off (root mean square), but the 24 of a metal on a carbide, nitride or boride, mostly measured as liquid drops and then raised by 28% (the median by which the solid metals' calculated surface energies exceed their liquids' measured surface tensions), were 1.3 J/m² too high on average, and their differences hardly beat predicting none (1.15 against 1.26 J/m²). The work functions of 41 faces, nearly all of elements, were 0.31 eV off, and 0.11 eV too low on average. Works between other compounds, and the distance, are unchecked. About a fifth of the library was added after this comparison: most of its magnets, ordered alloys and semimetals, every crystal of over 24 atoms, and those with Pr, Nd or a noble gas.", "properties": {"work of separation": {"bar": "missed, with an error in a change of 1.18 J/m², against a bar of 0.45 and 1.44 for predicting no change", "least_change_taken_as_resolved": "1.45 J/m²"}, "contact potential": {"bar": "missed, with an error in a change of 0.41 eV, against a bar of 0.30 and 0.82 for predicting no change", "least_change_taken_as_resolved": "0.45 eV"}}}, "warnings": ["Nothing tests how far the two crystals would react in time, or whether this interface could be grown. Other faces, endings or oxygen contents can give very different values."], "substrate": {"formula": "Ta4AlC3", "space_group": "P6_3/mmc", "lattice_lengths_A": [3.118, 3.118, 24.13], "face": "(0001)", "cells_in_the_ending": 1, "outer_planes_before_relaxing": "Ta, C at 1.2 Å, Ta at 2.5 Å", "on_the_relaxed_bare_face": "each element's outermost atom lies at a depth of 0.0 Å for Ta, 1.1 Å for C and 9.8 Å for Al", "bare_work_function_eV": 4.93}, "film": {"formula": "ZrMo2", "space_group": "Fd-3m", "lattice_lengths_A": [7.587, 7.587, 7.587], "face": "(111)", "cells_in_the_ending": 1, "outer_planes_before_relaxing": "Mo₃, Zr at 1.6 Å, Mo at 2.2 Å, Zr at 2.7 Å", "on_the_relaxed_bare_face": "each element's outermost atom lies at a depth of 0.0 Å for Mo and 1.5 Å for Zr", "note": "The lattice lengths are the unstrained crystal's, and the bare levels the strained film's.", "bare_work_function_eV": 4.71}, "fit": "1 cell of ZrMo₂(111) on 3 of Ta₄AlC₃(0001), with [1-10] along [1-100], in 25.3 Å² and 42 atoms; the film is strained by +0.7% and +0.7% in the plane and −0.8% along its normal", "values": {"work_of_separation_J_per_m2": 5.82, "shortest_distance_across_A": 2.82, "contact_potential_eV": -0.22}, "standard_errors": {}, "definitions": {"work_of_separation_J_per_m2": "The energy to part the interface into two relaxed slabs, with the film still strained.", "shortest_distance_across_A": "The shortest distance between an atom of the substrate and one of the film.", "contact_potential_eV": "The film's work function less the substrate's, on the bare faces that join."}, "search": ["the learned potential PET-MAD, with D3's dispersion, relaxed 48 placings of 6 pairs of endings, and has a work of separation of 6.45 J/m² for this one", "Ta₄AlC₃ ends, before relaxing and in one cell of its face, in Ta, C at 1.2 Å, Ta at 2.5 Å", "ZrMo₂ ends, before relaxing and in one cell of its face, in Mo₃, Zr at 1.6 Å, Mo at 2.2 Å, Zr at 2.7 Å"], "other_endings": ["in the same DFT with ZrMo₂ ending in Zr, Mo at 0.5 Å, Zr at 1.1 Å, Mo₃ at 2.7 Å, which ranks 1.31 J/m² behind: contact potential −1.50 eV and work of separation 4.54 J/m², with a bare work function of 3.43 eV for ZrMo₂ and Mo–Ta nearest across (its joined cell's furthest atom, of Zr, moved 0.36 Å)"], "bonding": "shortest distance across 2.82 Å (Mo–Ta, the film's atom first); contacts within 1.17 times their covalent radii and 0.7 Å of both atoms' shortest: Mo–Ta 47.5 per nm² at 2.82–3.46 Å, Zr–Ta 4.0 per nm² at 3.68 Å", "structure": {"cell_A": [[0.0, 5.401, 0.0], [-4.678, -2.701, 0.0], [0.0, 0.0, 38.4]], "symbols": "Al Ta C Ta C Ta C Ta Al Ta C Ta C Ta C Ta Al Ta C Ta C Ta C Ta Zr Mo Zr Mo Mo Mo Zr Mo Zr Mo Mo Mo Zr Mo Zr Mo Mo Mo", "substrate_atoms": 24, "positions_from_the_learned_potential_A": [[-1.56, 0.9, 7.63], [-3.12, 0.0, 9.83], [-3.12, 1.8, 11.02], [-1.56, 0.9, 12.31], [-3.12, 0.0, 13.62], [-3.12, 1.8, 14.94], [-1.61, 0.88, 16.23], [-3.12, 0.0, 17.69], [-3.12, 3.6, 7.63], [-0.0, 0.0, 9.83], [-0.0, 1.8, 11.02], [-3.12, 3.6, 12.31], [-0.0, 0.0, 13.61], [-4.67, -0.9, 14.94], [-3.12, -1.74, 16.23], [-0.0, 0.0, 17.33], [-4.68, 0.9, 7.63], [-1.56, 2.7, 9.83], [-1.56, -0.9, 11.02], [-0.0, 3.6, 12.31], [-1.56, 2.7, 13.61], [-1.56, -0.9, 14.94], [-4.63, 0.87, 16.23], [-1.56, 2.7, 17.36], [-3.12, 0.01, 30.77], [-1.57, 2.71, 30.29], [-0.0, 0.01, 29.84], [-2.35, -1.34, 28.25], [-0.0, 2.71, 28.26], [-2.35, 1.36, 28.26], [-0.01, 0.01, 26.63], [-3.13, 0.01, 26.11], [-1.57, 2.71, 25.56], [-3.91, 1.35, 23.94], [-1.57, 0.0, 23.94], [-3.91, -1.34, 23.94], [-1.57, 2.7, 22.32], [-0.01, 0.0, 21.79], [-3.13, 0.0, 21.22], [-0.78, 1.38, 19.68], [-3.1, 2.68, 19.68], [-0.81, 4.05, 19.68]], "relaxed_positions_A": [[-1.56, 0.9, 7.63], [-3.12, 0.0, 9.83], [-3.12, 1.8, 11.02], [-1.56, 0.9, 12.31], [-3.12, 0.0, 13.63], [-3.12, 1.79, 14.97], [-1.59, 0.89, 16.24], [-3.12, 0.01, 17.62], [-3.12, 3.6, 7.63], [-0.0, 0.0, 9.83], [-0.0, 1.8, 11.02], [-3.12, 3.6, 12.31], [-0.0, 0.0, 13.62], [-4.67, -0.89, 14.97], [-3.12, -1.76, 16.24], [-0.0, 0.0, 17.38], [-4.68, 0.9, 7.63], [-1.56, 2.7, 9.83], [-1.56, -0.9, 11.02], [-0.0, 3.6, 12.31], [-1.56, 2.7, 13.62], [-1.57, -0.89, 14.97], [-4.65, 0.88, 16.24], [-1.56, 2.7, 17.4], [-3.11, -0.0, 30.9], [-1.56, 2.7, 30.43], [0.01, -0.0, 29.98], [-2.34, -1.35, 28.39], [0.01, 2.7, 28.39], [-2.34, 1.35, 28.39], [-0.0, -0.0, 26.77], [-3.12, -0.0, 26.25], [-1.56, 2.7, 25.7], [-3.9, 1.35, 24.07], [-1.56, -0.0, 24.07], [-3.9, -1.35, 24.07], [-1.56, 2.69, 22.43], [-0.0, -0.01, 21.92], [-3.12, -0.0, 21.3], [-0.77, 1.36, 19.77], [-3.1, 2.69, 19.76], [-0.8, 4.04, 19.76]], "largest_force_eV_per_A": 0.013}, "run_times": ["structure search with the learned potential PET-MAD and D3 (42 atoms): 85 s on 16 vCPUs (Intel Xeon).", "r²SCAN+rVV10 relaxation of a slab in our DFT code, 5 runs (18 to 42 atoms): 69 to 177 s each on 16 vCPUs (AMD EPYC, Intel Xeon).", "r²SCAN+rVV10 single point of a slab in our DFT code, 5 runs (18 to 42 atoms): 32 to 102 s each on 16 vCPUs (Intel Xeon)."]}